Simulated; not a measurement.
{"formula": "Zr6FeAl2H10", "space_group": "P-62c", "property": "relaxed structure and formation energy", "method": {"name": "r²SCAN", "program": "dft", "known_error": "On magnetic metals in our tests, it missed measured formation enthalpies by 0.08 eV per atom and volumes by 2% on average. Its competing phases and elements may have used any of our builds. Put on one zero, their energies agreed within 0.13 meV per atom in nine of ten, but about one magnetic run in fifty ended in another state."}, "notes": ["A learned potential took the relaxation's first steps, and DFT finished it. No distortion of lower symmetry was looked for, except any that an order of spins or orbitals brings, so the crystal may be unstable against one.", "The hull is built from a list of measured and predicted phases of these elements, in the same method. Most of those were relaxed by a learned potential and then loosely by DFT, which in a few left the potential's cell as it was.", "In our tests the cohesive energies of 22 transition metals missed by 0.4 eV per atom on average, and a compound carries its elements' errors in proportion.", "The states at the Fermi level are averaged over about 0.1 eV.", "The formation energy leaves out zero-point energy, which matters with so much hydrogen.", "A label such as Zr1 counts that element's sites, in the structure's order.", "Our list of phases has no other structure of this formula, so none was compared.", "The relaxed crystal is itself among the listed phases, one from the Materials Project.", "r²SCAN can give a metal moments that are too large, or that the real one lacks, and can choose the wrong order."], "values": {"formation_energy_eV_per_atom": -0.467, "energy_above_hull_meV_per_atom": 130, "cohesive_energy_eV_per_atom": 4.12, "band_gap_eV": 0.0, "states_at_fermi_level_per_eV_per_atom": 0.28, "unenhanced_sommerfeld_coefficient_mJ_per_K2_per_mol_of_atoms": 0.65, "density_g_per_cm3": 5.47, "volume_Å3_per_atom": 10.66, "magnetic_order": "antiferromagnetic", "kind_of_order_is_decided_in_this_method": true, "net_moment_μB_per_formula_unit": 0.0, "dimensions_of_bonding": 3, "is_polar": false, "nearest_neighbours_Å": {"Fe–H": 1.69, "Zr–H": 2.04, "Al–Al": 2.79}, "neighbours": {"Zr1": "7 H at 2.07 to 2.20 Å, 2 Fe at 2.76 Å, 2 Al at 3.07 Å and 10 Zr at 3.19 to 3.66 Å", "Zr2": "5 H at 2.04 to 2.15 Å, 4 Al (2 at 3.05 and 2 at 3.13 Å), 8 Zr at 3.19 to 3.62 Å and 1 Fe at 3.27 Å", "Fe": "5 H (3 at 1.69 and 2 at 1.78 Å) and 9 Zr (6 at 2.76 and 3 at 3.27 Å) [FeH₅ trigonal bipyramid]", "Al": "1 Al at 2.79 Å and 9 Zr (3 at 3.05, 3 at 3.07 and 3 at 3.13 Å)", "H1": "2 Fe at 1.78 Å (180° apart) and 3 Zr at 2.12 Å", "H2": "4 Zr (2 at 2.05 and 2 at 2.20 Å)", "H3": "4 Zr (1 at 2.04, 1 at 2.07 and 2 at 2.09 Å)", "H4": "1 Fe at 1.69 Å and 3 Zr (2 at 2.07 and 1 at 2.15 Å)"}, "shortest_distances_of_other_pairs_Å": {"Fe–Fe": 3.55}, "lowest_mixture_of_other_formulas": [{"formula": "ZrH2", "space_group": "I4/mmm", "share_of_atoms": 0.789, "formation_energy_eV_per_atom": -0.633, "structure_is_from": "the Materials Project"}, {"formula": "ZrAl2", "space_group": "P6_3/mmc", "share_of_atoms": 0.079, "formation_energy_eV_per_atom": -0.607, "structure_is_from": "the Materials Project"}, {"formula": "Zr2FeAl3", "space_group": "P6_3/mmc", "share_of_atoms": 0.079, "formation_energy_eV_per_atom": -0.508, "structure_is_from": "Alexandria"}, {"formula": "Fe3Al", "space_group": "R-3m", "share_of_atoms": 0.053, "formation_energy_eV_per_atom": -0.188, "structure_is_from": "our own calculations"}], "energy_above_that_mixture_meV_per_atom": 130}, "structure": {"cell": {"a": 8.115, "c": 7.104}, "sites": [["Zr", "6g", 0.2606, 0, 0], ["Zr", "6h", 0.049, 0.6235, 0.25], ["Fe", "2b", 0, 0, 0.25], ["Al", "4f", "1/3", "2/3", 0.5534], ["H", "2a", 0, 0, 0], ["H", "6g", 0.7184, 0, 0], ["H", "6h", 0.1167, 0.4089, 0.25], ["H", "6h", 0.2402, 0.1198, 0.25]], "relaxed_in": "r²SCAN", "before_relaxation": {"source": "a calculated one from the Materials Cloud three-dimensional crystals database, as copied in the data set Massive Atomic Diversity", "space_group": "P-62c", "cell": {"a": 8.023, "c": 7.047}, "sites": [["Zr", "6g", 0.2593, 0, 0], ["Zr", "6h", 0.0484, 0.6228, 0.25], ["Fe", "2b", 0, 0, 0.25], ["Al", "4f", "1/3", "2/3", 0.5518], ["H", "2a", 0, 0, 0], ["H", "6g", 0.7185, 0, 0], ["H", "6h", 0.1177, 0.4098, 0.25], ["H", "6h", 0.237, 0.1208, 0.25]]}}, "notes_on_the_results": {"notes": ["Through its 7 H, Zr1 shares edges with 8 Zr and 2 Fe, and corners with 2 Zr. Through its 5 H, Zr2 shares edges with 4 Zr, and corners with 6 Zr (Zr–H–Zr 104 to 130°) and 1 Fe. Through its 5 H, Fe shares edges with 6 Zr, and corners with 3 Zr and 2 Fe (Fe–H–Fe 180°). That count leaves out Al.", "The formation energy is relative to ω-Zr (lower in r²SCAN than its usual form), ferromagnetic bcc Fe, fcc Al and H₂ molecules."]}, "run_times": {"relaxation_and_ground_state": ["The learned potential PET-OMat, first guess at the structure, which DFT may not use (38 atoms): 13 s on 4 vCPUs (AMD EPYC).", "r²SCAN single point (38 atoms, 36 k-points, spin-polarised): 21 s on 4 vCPUs (AMD EPYC).", "r²SCAN single point, 16 runs: from 11 s (38 atoms, 150 k-points, light settings) to 1.8 min (76 atoms, 108 k-points, spin-polarised, light settings) on 16 vCPUs (AMD EPYC), summing to 14 min.", "r²SCAN relaxation, 2 runs (38 atoms, 150 k-points, spin-polarised): 48 s (5 steps) and 62 s (6 steps) on 16 vCPUs (AMD EPYC).", "r²SCAN single point with band energies (38 atoms, 252 k-points, bands at 84 k-points, spin-polarised): 69 s on 16 vCPUs (AMD EPYC).", "Together these used 4.4 vCPU-hours."]}}